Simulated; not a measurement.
{"formula": "Sr2FeO4", "space_group": "I4/mmm", "property": "orbital make-up of the electronic states", "method": {"name": "r²SCAN+U (U = 2.5 eV on Fe), with Löwdin's projections of the states", "program": "our DFT code", "known_error": "In our tests on eleven compounds of Cr to Ni, VASP's U, which acts on other orbitals than our DFT code's, gave the d states 1 to 9 points more of the valence edge, in one made the lowest empty state another band's, and moved the d states' centre up by up to 0.4 eV and the anion's p down by up to 0.6 in the five where those were compared, while another choice of orbitals often changes a share by 10 to 60% of itself."}, "notes": ["Our DFT code projects the states on free atoms' orbitals, made orthogonal by Löwdin's method, and our own script averages over energy, so counts and shares are approximate.", "A shell's centre is the mean energy of the middle 80% of its filled states, over all its element's atoms, and its marks are the means around their 10% and 90% points. Its count includes its share of the bonds, so a formally empty shell has one too.", "What a shell has below the lowest energy that is counted, as in the 2s bands of N, O and F, is left out, so its count can be short.", "Energies are from the Fermi level, and states are counted down to −12 eV. A shell may have gaps between its marks, so its centre is a mean and needn't be a level. Weight in a distant band can pull a mark far out, and the centre too.", "The U lowers the filled states of the shell that it acts on and raises the empty ones, so these figures depend on its size.", "Densities of states are of both spins, and are converged to about 5%, except beside narrow peaks and in dips. Those at the Fermi level are averaged over about 0.1 eV, so beside a steep edge they take in its tail.", "The rest of the states lies in shells that aren't named, such as most elements' outer s, or in no orbital, as between the atoms. Most metals' empty p shells aren't projected on, so their neighbours' counts and shares take in part of that weight.", "The empty d shell of Sr is projected on for the shares, and not for the counts.", "The d shell of Sr is wide enough to take in part of the neighbours' states, so its weight at the Fermi level can be too high.", "The remaining notes are on the crystal's structure and ground state.", "r²SCAN+U can choose the wrong magnetic order, or give one to a crystal that really has none."], "caution": "The crystal's structure or ground state is in some doubt; see the notes after the results.", "values": {"filled_shells": {"Fe 3d": {"electrons_per_atom": 5.6, "centre_eV": -6.28, "lower_mark_eV": -7.6, "upper_mark_eV": -2.8}, "O 2p": {"electrons_per_atom": 5.2, "centre_eV": -2.67, "lower_mark_eV": -5.3, "upper_mark_eV": -1.2}}, "states_at_the_fermi_level_per_eV_per_atom": 0.088, "mean_states_per_eV_per_atom_in_ranges_from_the_fermi_level": {"−1.5 to 0 eV": 0.39, "−0.3 to 0 eV": 0.081, "0 to 0.3 eV": 0.1, "0 to 1.5 eV": 0.13}, "shares_at_the_fermi_level_percent": {"O 2p": 70, "Fe 3d": 22, "Sr 4d": 3, "the rest": 5}, "states_at_the_fermi_level_per_eV_per_atom_of_its_element": {"Sr 4d": 0.008, "Fe 3d": 0.14, "O 2p": 0.11}}, "structure": {"cell": {"a": 3.855, "c": 12.431}, "sites": [["Sr", "4e", 0, 0, 0.3571], ["Fe", "2a", 0, 0, 0], ["O", "4c", 0, 0.5, 0], ["O", "4e", 0, 0, 0.1569]], "relaxed_in": "r²SCAN+U (U = 2.5 eV on Fe)", "starting_structure": "a calculated one from the Materials Project"}, "ground_state": {"method": "r²SCAN+U", "program": "our DFT code", "energy_above_hull_meV_per_atom": 0, "magnetic_order": "ferromagnetic", "kind_of_order_is_decided_in_this_method": false}, "notes_on_the_results": {"notes": ["Within 1.5 eV of the Fermi level the density of states, per eV and atom and averaged over about 0.1 eV, is highest (1.09) at −1.25 eV. It stays above half of that from −2.88 to −0.98 eV. Within 1.5 eV of the Fermi level it is lowest (0.070) at −0.65 eV.", "The remaining notes are on the crystal's structure and ground state.", "The magnetic order is undecided, since the lowest states are too close to rank with confidence.", "The Fe ions lie on a symmetry axis and, by a rough count from the net moment, may have their d level partly filled, and no run started from a Jahn–Teller distortion that alternates from ion to ion. So r²SCAN+U could have missed a gap that needs such a distortion, or an order of the orbitals or charges.", "The electrons with a U may settle in several states, and this is the lowest that a search found in this cell.", "The crystal comes out as a metal with its U, which suits insulators: a U favours moments, and an order of charges or orbitals that would open a gap can be missed."]}, "run_times": {"this_property": ["Our DFT code, r²SCAN+U single point with density of states, 2 runs (7 atoms, 10×10×10 k-mesh, 18×18×18 k-mesh for the density of states, spin-polarised): 15 to 16 s each on 16 vCPUs (AMD EPYC).", "Of these, the runs added for the analysis of the shells used 4.3 vCPU-minutes.", "Of these, the runs added for the analysis of the Fermi level used 4.0 vCPU-minutes."]}}